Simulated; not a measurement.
{"formula": "Cu2As", "space_group": "P4/nmm", "property": "surface energy and work function", "of": {"face": "(0 0 1)", "termination": "Cu, with As at 0.09 Å beneath it as cut"}, "method": {"name": "r²SCAN on a slab", "program": "dft", "known_error": "In our r²SCAN tests, work functions were 0.2 eV too low on average and up to 0.7 (37 faces of 16 crystals), and five elements' mean surface energies within 21% of measurement; compounds' are untested."}, "notes": ["The surface stress is rough: in our test on one face of a metal, it went from 0.8 to 1.9 N/m with the mesh and the thickness.", "The cut breaks 14.0 Cu–As (2.42 Å) bonds per nm², for the two new faces together.", "The slab is bare and stoichiometric. A learned potential (PET-OMat) chose its cut and starting positions, from which r²SCAN relaxed it. A reconstruction may have been missed, and no other thickness was tried."], "values": {"surface_energy_J_per_m2": 0.7, "work_function_eV": 4.86, "tensile_surface_stress_averaged_over_directions_N_per_m": 2.9, "outer_atoms_move_out_from_slab_middle_A": {"Cu": -0.08}}, "structure": {"origin_choice": 2, "cell": {"a": 3.785, "c": 5.855}, "sites": [["Cu", "2a", 0.75, 0.25, 0], ["Cu", "2c", 0.25, 0.25, 0.3007], ["As", "2c", 0.25, 0.25, 0.7145]], "relaxed_in": "r²SCAN", "starting_structure": "a measured one from the Crystallography Open Database", "slab": {"atoms": 18, "thickness_A": 17.6, "surface_cell": {"a": 3.79, "b": 3.79, "gamma": 90.0}}}, "ground_state": {"method": "r²SCAN", "program": "dft", "energy_above_hull_meV_per_atom": 16, "magnetic_order": "none"}, "run_times": {"this_property": ["The learned potential PET-OMat, first guess at the structure, which DFT may not use (6 atoms): 10 s on 4 vCPUs (AMD EPYC).", "The learned potential PET-OMat, screening and relaxations of candidate slabs, 4 runs (at most 112 atoms): from 43 s (1 face) to 6.8 min (13 faces) on 16 vCPUs (AMD EPYC), summing to 9.7 min.", "r²SCAN relaxation in a fixed cell, 4 runs (cell with vacuum): from 14 s (18 atoms, 100 k-points, 4 steps) to 1.8 min (48 atoms, 40 k-points, 5 steps) on 16 vCPUs (AMD EPYC), summing to 3.7 min.", "r²SCAN single point, 5 runs: from 16 s (18 atoms, 225 k-points, cell with vacuum) to 2.0 min (48 atoms, 75 k-points, cell with vacuum) on 16 vCPUs (AMD EPYC), summing to 4.2 min.", "r²SCAN single point, 3 runs (6 atoms): from 17 s (2,700 k-points) to 45 s (2,520 k-points) on 4 vCPUs (AMD EPYC), summing to 93 s.", "Together these used 4.8 vCPU-hours.", "These runs were for 4 cuts of its faces together."]}}